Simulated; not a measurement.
{"formula": "Li3YSc2Te6", "space_group": "C2/m", "property": "refractive index and optical absorption", "method": {"name": "r²SCAN+rVV10 by independent particles, moved to HSE06's gap, without excitons, local fields, phonons or spin–orbit coupling", "program": "dft", "known_error": "In our tests on 54 crystals with direct gaps over 1.2 eV, it missed the refractive index measured below the gap by 3% on average, while Abbe numbers were about a quarter too high, and absorption near the edge was often only half the measured."}, "notes": ["If p, d or f levels of Te form a band edge, spin–orbit coupling mixes them, which can brighten a weak or forbidden transition, though not one that parity forbids, and can shrink the spread between polarisations.", "The onsets share the error of HSE06's gap. In our tests on 150 semiconductors to which it gave 1 to 4 eV, HSE06 missed the measured gap by 0.3 eV on average, and was up to about 1 eV too narrow in ionic ones.", "Coordinates of k are in the reciprocal axes of the conventional cell.", "The remaining notes are on the crystal's structure and ground state.", "Without spin–orbit coupling, a narrow gap in r²SCAN+rVV10 of a compound of Sb, Te, Hg or Tl can be too wide as well as too narrow.", "With spin–orbit coupling a gap in r²SCAN+rVV10 is usually too narrow, so it needn't be nearer the real one than the gap without."], "caution": "Some of these results are doubtful; see the notes after them.", "values": {"refractive_index_at_long_wavelengths": 2.88, "electronic_permittivity": 8.3, "refractive_index_at_589_nm": 3.6, "refractive_index_at_589_nm_by_polarisation": {"perpendicular to the ab plane": 3.14, "along b": 3.8, "along a": 3.81}, "birefringence_at_long_wavelengths": 0.202, "birefringence_at_589_nm": 0.665, "abbe_number": null, "onset_of_direct_absorption_at_1_per_μm_eV": 2.14, "onset_above_band_gap_eV": 0.8, "onset_of_direct_absorption_at_10_per_μm_eV": 2.29, "direct_absorption_at_589_nm_per_μm": 0.11, "efficiency_of_an_ideal_solar_cell_0.5_μm_thick_by_direct_absorption_percent": 11.0}, "structure": {"cell": {"a": 7.286, "b": 12.622, "c": 7.369, "beta": 109.28}, "sites": [["Li", "2a", 0, 0, 0], ["Li", "4g", 0, 0.3362, 0], ["Y", "2d", 0, 0.5, 0.5], ["Sc", "4h", 0, 0.1671, 0.5], ["Te", "4i", 0.2375, 0, 0.7479], ["Te", "8j", 0.2448, 0.1726, 0.2528]], "relaxed_in": "r²SCAN+rVV10", "starting_structure": "a calculated one from the Alexandria database"}, "ground_state": {"method": "r²SCAN+rVV10", "program": "dft", "energy_above_hull_meV_per_atom": 15, "magnetic_order": "none"}, "notes_on_the_results": {"notes": ["Every transition is moved up by 0.46 eV, which makes the least direct gap 2.07 eV, as in HSE06. The band gap in HSE06 is 1.34 eV, and without phonons nothing is absorbed between the two.", "The transition across r²SCAN+rVV10's least direct gap, at a point near k = (0, 0.65, 0), is forbidden or nearly so: its Kane energy 2|p|²/m is under 0.01 eV. The first transition at that point whose mean Kane energy is 1 eV or more lies 1.57 eV higher.", "Some polarisation reaches 1 per μm at 2.13 eV, and at 2.28 eV all of them do, a spread of 0.15 eV. The first polarisation lies at 5° from a and the last perpendicular to the ab plane, 85° apart.", "Up to 9 eV, the mean ε₂, smoothed by 0.1 eV, has peaks of 12 at 2.9 eV, 9.8 at 4.3 eV and 9.4 at 6.4 eV.", "Light of 589 nm lies above the direct gap, so the index there is the real part of a complex one, which we haven't tested and which can change fast with the wavelength. The mean index rises by 0.4203 from 656 to 486 nm, for an Abbe number of 6.2, which doesn't count, since the crystal absorbs at or near those wavelengths.", "Sunlight (AM1.5G) offers 35.0 mA/cm² above the band gap of 1.34 eV, of which a film 500 nm thick on a mirror, with no reflection at its front, absorbs 11.8 by direct transitions. With only the radiative loss of a perfect absorber with that gap, a film's efficiency would be 11.0%. With so indirect a gap a real film also absorbs with a phonon's help, as silicon does, and could be far more efficient.", "Spin–orbit coupling, which is left out, narrows the least direct gap by 0.14 eV, and may move the onsets by as much. A solar cell's efficiency could be far from this one."]}, "run_times": {"this_property": ["HSE06 single point with band energies (12 atoms, 60 k-points, bands at 5 k-points): 34 s on 16 vCPUs (Intel Xeon).", "r²SCAN+rVV10 single point with independent-particle optics (12 atoms, 60 k-points, 30-point k-mesh for the optics, 142 bands, k·p interpolation between the k-points): 3.0 min on 4 vCPUs (Intel Xeon).", "r²SCAN+rVV10 single point with independent-particle optics (12 atoms, 60 k-points, 1 k-point for the optics, 37 empty bands): 53 s on 4 vCPUs (Intel Xeon).", "Together these used 25 vCPU-minutes."]}}